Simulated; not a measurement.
{"formula": "La3PTe2", "space_group": "P-3m1", "property": "optical response and colour of a metal", "method": {"name": "r²SCAN+rVV10", "program": "dft", "known_error": "In our tests on 21 metals, its reflectance near 633 nm missed the measured one by 4 percentage points in the median, but by 19 to 28 in copper, TiN and AuAl₂, and in an earlier test by 38 in VN."}, "notes": ["The spectrum is that of independent particles, without local fields or spin–orbit coupling. The free electrons' damping isn't calculated, but taken as 0.1 eV. The transitions between bands are smeared by 0.1 eV, and their lifetimes, which would smooth peaks and dips, are left out.", "A reflectance is a flat surface's at normal incidence, and the colour is that of its mirror reflection in daylight. They and ε are means over polarisations. The film is free-standing and has that mean ε, and the sunlight is AM1.5G. The sphere is far smaller than the wavelength, and a value for a range is a mean over photon energy. The dip is the lowest clear local minimum from 390 to 750 nm, and its place is only rough.", "r²SCAN+rVV10 misplaces the f levels of La, so the transitions from or to them are unreliable.", "The lowest plasmon is taken as the first energy at which ε₁ rises through zero with an ε₂ under 2, or under 5 if that zero is sharp. The strongest peak of energy loss can lie far higher. Over 8 eV ε₁ often grazes zero, so the plasmon can be many eV wide, and another zero could have counted. Its energy hasn't been tested against measurement."], "values": {"unscreened_plasma_energy_of_free_electrons_eV": 3.66, "least_unscreened_plasma_energy_over_polarisations_eV": 3.57, "polarisation_of_plasmon_and_onset": "none, as they are those of the mean ε", "lowest_plasmon_eV": 10.61, "interband_onset_eV": null, "reflectance_percent": {"450 nm": 26, "550 nm": 20, "633 nm": 13, "650 nm": 13}, "permittivity_at_633_nm": {"ε1": 3.6, "ε2": 2.0}, "dip_in_reflectance": {"wavelength_nm": 670, "reflectance_percent": 12}, "interband_ε2": {"0.5 eV": 18, "0.75 eV": 4.2, "1 eV": 2.0, "1.25 eV": 1.4, "1.5 eV": 1.8, "2 eV": 1.9, "3 eV": 5.1, "5 eV": 8.8}, "colour_CIELAB": {"L*": 51, "a*": -5, "b*": -12, "C*": 13}, "sunlight_absorbed_by_an_opaque_piece_percent": 60, "daylight_through_a_10_nm_film_percent": 73, "width_of_hyperbolic_range_eV": 0.0, "absorption_of_a_small_sphere_in_water_um2_per_um3": {"400 to 700 nm": 8.7, "700 to 1350 nm": 23}, "mean_interband_ε2_from_800_to_2500_nm": 3.6}, "structure": {"cell": {"a": 4.425, "c": 11.163}, "sites": [["La", "1a", 0, 0, 0], ["La", "2d", "1/3", "2/3", 0.3596], ["P", "1b", 0, 0, 0.5], ["Te", "2d", "1/3", "2/3", 0.8252]], "relaxed_in": "r²SCAN+rVV10", "starting_structure": "a calculated one from the Open Quantum Materials Database"}, "ground_state": {"method": "r²SCAN+rVV10", "program": "dft", "energy_above_hull_meV_per_atom": 11, "magnetic_order": "none"}, "notes_on_the_results": {"notes": ["The free electrons' plasma energy is 3.66 eV (3.6 across c and 3.8 along c). The mean ε₁ first rises through zero at 1.50 eV, but with an ε₂ of 2.2 that is too damped to count as a plasmon. With such a loss a zero counts only if its width is under a fifth of its energy, and this one's width is 0.34 eV. The lowest zero that is sharp, or has little loss, is the plasmon at 10.61 eV. By axis, the lowest plasmons are: none under 8 eV (a zero at 1.51 eV is too damped) across c and 1.48 eV along c.", "Up to 8 eV, the mean ε₂ of the transitions between bands has a local peak of 9.7 at 4.7 eV. It is already over 1 at 0.3 eV, the lowest energy that is looked at, so no onset is given. A clear window, in which it stays under 1 just above the plasmon, is looked for only where the plasmon lies under 5 eV.", "At 633 nm, depending on the polarisation, it reflects 13% across c and 15% along c, a contrast of 3 points by the unrounded values.", "Between 0.5 and 5 eV, a small sphere of it in water absorbs with its most prominent peak at 1.31 eV, where its cross-section for each volume is 67 μm² per μm³ and ε is −3.6 + 2.0i for the polarisation that absorbs most. The sphere's plasmon needs ε₁ near −3.5 and a small ε₂.", "From 5.98 eV to 6.31 eV, ε₁ is negative for one polarisation and positive for another. But to count as hyperbolic it has to be larger in size than ε₂ in both, and no such range is 0.05 eV wide. Within that stretch it comes nearest at 6.10 eV, where ε is 1.0 + 8.2i across c and −1.1 + 8.7i along c.", "The remaining notes are on the crystal's structure and ground state.", "Another structure of this formula, one from Alexandria in space group C2/m, lies 10 meV per atom below the crystal."]}, "run_times": {"this_property": ["r²SCAN+rVV10 single point with independent-particle optics (6 atoms, 400 k-points, 124 bands, k·p interpolation between the k-points): 72 s on 4 vCPUs (AMD EPYC)."]}}